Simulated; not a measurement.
{"formula": "MgCO3", "space_group": "R-3c", "property": "relaxed structure and ground state", "method": {"name": "PBEsol", "program": "VASP 6.6.1", "in_general": "The crystal is relaxed with density functional theory in VASP, a plane-wave PAW code, using PBEsol, a GGA functional, with spin. DFT starts from a learned potential's guess (PET-MAD or PET-OMat) where that lies near the starting structure, and from the starting structure too where the guess goes far. A few collinear magnetic orders are tried wherever a moment survives, and the relaxation keeps the starting symmetry unless such an order lowers it. All this is at 0 K, for perfectly ordered crystals, without zero-point energy, spin–orbit coupling, a Hubbard U or long-range dispersion forces. VASP gives the energies, forces and stresses, and our own optimiser moves the atoms and the cell, with the stress corrected for the finite cutoff."}, "structure": {"cell": {"a": 4.65, "c": 14.946}, "sites": [["Mg", "6b", 0, 0, 0], ["C", "6a", 0, 0, 0.25], ["O", "18e", 0.2774, 0, 0.25]], "relaxed_in": "PBEsol", "starting_structure": "a measured one from the Crystallography Open Database", "before_relaxation": {"space_group": "R-3c", "cell": {"a": 4.635, "c": 15.019}, "sites": [["Mg", "6b", 0, 0, 0], ["C", "6a", 0, 0, 0.25], ["O", "18e", 0.2778, 0, 0.25]]}}, "values": {"volume_Å3_per_atom": 9.33, "density_g_per_cm3": 3.0, "formation_energy_eV_per_atom": -2.117, "band_gap_eV": 5.0, "least_direct_gap_eV": 5.63, "magnetic_order": "none"}, "measured": ["Measured at 297 K: a = 4.635 Å and c = 15.019 Å (Markgraf and Reeder, American Mineralogist 70, 590, 1985; COD 9000971). The relaxed volume is 0.2% larger. In the measured cell, the relaxed fractional coordinates put every atom within 0.01 Å of its measured place."], "notes_on_the_results": {"notes": ["Relaxed MgCO₃: space group R-3c, 10 atoms in the primitive cell, 9.33 Å³ per atom, 3.00 g/cm³", "Neighbours: Mg has 6 O at 2.10 Å [MgO₆ octahedron]. C has 3 O at 1.29 Å. O has 1 C at 1.29 Å and 2 Mg at 2.10 Å. The shortest Mg–Mg distance is 3.66 Å.", "Formation energy: −2.117 eV per atom, from hcp Mg (space group P6_3/mmc), graphite (space group P6_3/mmc) and O₂ molecules.", "Magnetism: no moments survive from a start with parallel spins.", "Band gap (PBEsol): 5.00 eV, indirect, from a point near k = (0.31, 0.31, 0) to a point near k = (0, 0, 1.03). The least direct gap is 5.63 eV, at a point near k = (0.02, 0.02, 0.67). Here k is in the reciprocal axes of the conventional cell."]}, "run_times": {"this_calculation": ["VASP, PBEsol single point, 2 runs (10 atoms): 19 s (245 k-points) and 25 s (4×4×4 k-mesh, spin-polarised, light settings) on 16 vCPUs.", "The learned potential PET-OMat, finite-difference Hessian to precondition DFT's relaxation, 2 runs (10 atoms): 9 to 14 s each on 4 vCPUs (AMD EPYC).", "VASP, PBEsol relaxation, 2 runs (10 atoms, 3 steps): 31 s (4×4×4 k-mesh) and 44 s (245 k-points) on 16 vCPUs (AMD EPYC).", "VASP, PBEsol single point with band energies (10 atoms, 100 k-points, bands at 132 k-points): 41 s on 16 vCPUs (AMD EPYC).", "Together these used 44 vCPU-minutes."]}}